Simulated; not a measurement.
{"title": "First ligand exchange, on β-Si₃N₄(0001) with 6.0 NH₂ and 6.0 NH per nm²: SiMe₂(NMe₂)₂ binds at N–H and loses NMe₂ as HNMe₂", "sort": "first ligand exchange", "process": "Steps of this sort occur in an inhibitor's adsorption for area-selective deposition. These molecules and this surface are one of many combinations that were calculated for comparison, and need not be a working process.", "equation": "N–H* + SiMe₂(NMe₂)₂ → N–SiMe₂(NMe₂)* + HNMe₂", "notation": "A star marks what is bound to the surface. Me is methyl and NMe₂ is dimethylamido.", "surface": "β-Si₃N₄(0001) with 6.0 NH₂ and 6.0 NH per nm²", "molecules": ["SiMe₂(NMe₂)₂, bis(dimethylamino)dimethylsilane", "HNMe₂, dimethylamine"], "series": [{"series": "on several surfaces: SiMe₂(NMe₂)₂ binds at X–H and loses NMe₂ as HNMe₂", "what_changes": "the surface", "here": "β-Si₃N₄(0001) with 6.0 NH₂ and 6.0 NH per nm²"}, {"series": "on β-Si₃N₄(0001) with 6.0 NH₂ and 6.0 NH per nm²: SiMe₂L₂ binds at N–H and loses L as HL", "what_changes": "the ligand L", "here": "NMe₂"}, {"series": "on β-Si₃N₄(0001) with 6.0 NH₂ and 6.0 NH per nm²: a precursor of Si binds at N–H and loses NMe₂ as HNMe₂", "what_changes": "the rest of the precursor", "here": "SiMe₂(NMe₂)₂"}, {"series": "on β-Si₃N₄(0001) with 6.0 NH₂ and 6.0 NH per nm²: SiMe₂(NMe₂)₂ binds at N–H and loses L as HL", "what_changes": "which ligand L reacts", "here": "NMe₂"}], "method": {"slab": "The slab was cut from the bulk crystal, with five atomic planes. Its lowest layers are held at the bulk's places, and their cut bonds are capped with H. Its top was annealed with the learned potential PET-MAD-S 1.6, and r²SCAN+rVV10 then chose among several forms. The cell has r²SCAN+rVV10's own lattice constants. The crystal's own narrow channels run straight through the slab, to its held back. For this record DFT relaxed all but the 60 held atoms of the slab's 159 (Si₄₅N₆₉H₄₅), in a periodic cell of 13.16 by 13.16 Å at 120° (1.50 nm²) that is 27.5 Å high.", "dft": "Plane-wave PAW DFT in our DFT code, with a cutoff of 510 eV (around which the plane waves fade out), the Γ point alone, Gaussian smearing of 0.01 eV and a dipole correction. Each gas is one molecule in a box, at the same cutoff. Structures were converged on r²SCAN+rVV10's own forces, to 0.03 eV/Å unless a doubt says otherwise, by our optimiser, in which a learned potential only chooses the next point. Each energy is then a single point with a search for lower electronic states, magnetic ones included. The values in HSE06-D3(BJ), rev-vdW-DF2, RPBE and ωB97M-V are such single points on r²SCAN+rVV10's structures, and not those methods' own minima or saddles. RPBE has no dispersion term, so can put a state that dispersion binds, as it does a large adsorbed molecule, far too high.", "search": "Paths were searched with the potential PET-MAD (PET-MAD-S 1.6, learned from r²SCAN without spin), with D3(BJ) added. From 8 choices of reacting atoms it relaxed 224 poses with the bonds half made, tried to climb from 32 of them to saddles, and drove the bonds from 20 other starts, and found 34 paths, repeats included. The choices were of these sorts: at an NH₂ bonded to one Si, with that group's own hydrogen; at an NH bonded to two Si, with that group's own hydrogen; at an NH₂ bonded to one Si, whose proton is passed on by an NH bonded to two Si; at an NH bonded to two Si, whose proton is passed on by an NH₂ bonded to one Si. A second learned potential made 192 further searches for saddles and relaxed 200 poses of the adsorbed gas. 7 of the lowest paths were then tried in DFT. The record gives one that runs downhill from the gas if there is one, and otherwise the lowest, preferring those without side reactions. Each saddle has a negative curvature in DFT, and was followed down on both sides. A lower path, or another reaction altogether, may exist. Any barrier between the gas and the path's start wasn't searched for in DFT.", "clusters": "A value “on a cluster” is the slab's in ωB97M-V, plus the named method's less ωB97M-V's on C6H23N3Si2, which is cut from each structure around the reacting atoms, with H on its 3 cut bonds. A gas is its own cluster. Those runs are our DFT code's, all-electron and scalar-relativistic, with the functionals in x2c-TZVPPall with added diffuse functions, and with no counterpoise correction. CCSD(T) is on restricted Hartree–Fock orbitals, with a frozen core and frozen natural orbitals, in x2c-TZVPPall, and MP2 adds the step to x2c-QZVPPall with diffuse functions, without extrapolating. Whatever the cluster leaves out, such as most of a molecule's binding by dispersion, stays the hybrid's. As a test of the cut, the change from r²SCAN+rVV10 to ωB97M-V in the barrier differs by 0.02 eV between cluster and slab, or 1% of that value.", "zero_point_terms": "They are harmonic, from the vibrations of 11 atoms at and around the reacting bonds, with all the others held. Each is for r²SCAN+rVV10's own states, and needn't suit a method whose value is between others. None is given for a value whose free molecule isn't wholly among those atoms.", "warnings": "The optimiser's points go through the program's interface for dynamics, which can warn of a trajectory's energy whenever the search jumps to an unrelated structure. A real change of electronic state at a given structure shows against its single point, and is then listed as a doubt."}, "known_errors": ["This sort of step missed our check against measurements. Against 4 measured apparent activation energies, of silanes with silica's OH and of water with Al–CH₃, with zero-point terms added, r²SCAN+rVV10 was off by 0.27 eV on average (31% of their mean size), and too low in 2. On the same structures the error was 0.26 eV (30%) in HSE06-D3(BJ), 0.28 eV (33%) in rev-vdW-DF2, 0.48 eV (56%) in RPBE. Of 5 differences over 0.3 eV between those cases, r²SCAN+rVV10 had the right sign in 3, and was off by 0.45 eV (55%) on average. One reference was measured in supercritical CO₂, and one is our slope through two measured rates. No barrier of a metal precursor, or on a nitride, was checked. As a rough test of energies, one molecule's ligand exchanges in r²SCAN+rVV10 released this share of a whole cycle's measured heat, which includes the film's condensation: 72% for Al₂O₃.", "In 97 random steps of this kind, searched with one potential, a second search with twice the tries found a path more than 0.1 eV lower, or one with no barrier, in 16, where barriers averaged 0.9 eV. Three slower ones hadn't ended, and neither search can find a mechanism that wasn't among its routes.", "On our structures, mostly of non-metals, VASP's single points repeated 133 of r²SCAN+rVV10's barriers to 0.008 eV on average (1% of their mean size), and 159 reaction energies to 0.012 eV (1%). A finer k-mesh moved such values by under 0.01 eV on average (under 1%), and by 0.17 eV at most.", "Energies are electronic ones, extrapolated to no smearing, with no zero-point, thermal or entropy terms and no spin–orbit coupling. They hold for this slab and coverage, and the slab's size wasn't varied for this case."], "reacting_bonds": {"site_and_mechanism": "at an NH₂ bonded to one Si, with that group's own hydrogen", "bonds_to_form": ["H137–N179", "Si160–N134"], "bonds_to_break": ["N134–H137"], "bonds_free_to_break_or_stay": ["Si160–N179"]}, "outcome": "Two saddles were found on the path.", "values": [{"quantity": "barrier", "definition": "The energy of saddle 1 less that of the adsorbed complex. It's the path's largest rise from a minimum to a later saddle. The path itself starts 0.11 eV above the latter, and no barrier between those two was calculated. In RPBE, another of the path's saddles or minima gives a larger value, which is the one given.", "eV": {"r²SCAN+rVV10": 1.72, "CCSD(T) on a cluster": 1.76, "HSE06-D3(BJ)": 1.73, "rev-vdW-DF2": 1.69, "RPBE": 2.44, "ωB97M-V": 1.76}, "agreement": "The slab's 4 methods with dispersion span 0.07 eV, or 4% of r²SCAN+rVV10's value.", "zero_point_term_to_add_eV": {"r²SCAN+rVV10": -0.03}}, {"quantity": "saddle's energy from the gas", "definition": "The energy of saddle 1 less that of the reactants apart. It's negative where the saddle lies below the gas's level. In RPBE, another of the path's saddles or minima gives a larger value, which is the one given.", "eV": {"r²SCAN+rVV10": 1.12, "CCSD(T) on a cluster": 1.11, "HSE06-D3(BJ)": 1.07, "rev-vdW-DF2": 1.15, "RPBE": 2.75, "ωB97M-V": 1.12}, "agreement": "The slab's 4 methods with dispersion agree on the sign, and span 0.08 eV, or 7% of r²SCAN+rVV10's value. RPBE, without dispersion, has the same sign as r²SCAN+rVV10."}, {"quantity": "reverse barrier", "definition": "The energy of saddle 1 less that of the path's end. It's the largest such rise on the way back from the path's end. In RPBE, another of the path's saddles or minima gives a larger value, which is the one given.", "eV": {"r²SCAN+rVV10": 1.85, "CCSD(T) on a cluster": 1.92, "HSE06-D3(BJ)": 1.94, "rev-vdW-DF2": 1.76, "RPBE": 2.19, "ωB97M-V": 1.91}, "agreement": "The slab's 4 methods with dispersion span 0.18 eV, or 10% of r²SCAN+rVV10's value.", "zero_point_term_to_add_eV": {"r²SCAN+rVV10": -0.06}}, {"quantity": "largest rise", "definition": "Each method's own largest rise from one state to a later one, between the reactants and the products, among the states that it calculated. In r²SCAN+rVV10 it's from the adsorbed complex to saddle 1.", "eV": {"r²SCAN+rVV10": 1.72, "CCSD(T) on a cluster": 1.76, "HSE06-D3(BJ)": 1.73, "rev-vdW-DF2": 1.69, "RPBE": 2.75, "ωB97M-V": 1.76}, "agreement": "The slab's 4 methods with dispersion span 0.07 eV, or 4% of r²SCAN+rVV10's value.", "zero_point_term_to_add_eV": {"r²SCAN+rVV10": -0.03}}, {"quantity": "adsorption energy", "definition": "The energy of the adsorbed complex less that of the reactants apart. It's negative where the gas binds, before it reacts. Only places near the reacting sites were searched.", "eV": {"r²SCAN+rVV10": -0.61, "CCSD(T) on a cluster": -0.65, "HSE06-D3(BJ)": -0.66, "rev-vdW-DF2": -0.53, "RPBE": 0.31, "ωB97M-V": -0.64}, "agreement": "The slab's 4 methods with dispersion agree on the sign, and span 0.13 eV, or 21% of r²SCAN+rVV10's value. RPBE, without dispersion, has the opposite sign to r²SCAN+rVV10."}, {"quantity": "reaction energy", "definition": "The energy of the products apart less that of the reactants apart. It's negative where the step releases energy. The surface after was relaxed from this path's end, and may not be in its lowest form.", "eV": {"r²SCAN+rVV10": -0.38, "CCSD(T) on a cluster": -0.46, "HSE06-D3(BJ)": -0.52, "rev-vdW-DF2": -0.3, "RPBE": 0.34, "ωB97M-V": -0.44}, "agreement": "The slab's 4 methods with dispersion agree on the sign, and span 0.22 eV, or 58% of r²SCAN+rVV10's value. RPBE, without dispersion, has the opposite sign to r²SCAN+rVV10."}, {"quantity": "reaction energy to the lowest product found", "definition": "The same equation's energy, to the lowest product of a separate search over sites and conformers, which a learned potential proposed and DFT relaxed. No path to that product was calculated. This case's series take this value. Its route or site, before it relaxed: at an NH₂ bonded to one Si, whose proton is passed on by an NH bonded to two Si. In it N104 is bonded to H140, Si68 and Si91; N134 is bonded to H137, Si160 and Si86; H140 is bonded to N104; Si160 is bonded to N134, N179, C161 and C165.", "eV": {"r²SCAN+rVV10": -0.46, "HSE06-D3(BJ)": -0.58, "rev-vdW-DF2": -0.37, "RPBE": 0.24, "ωB97M-V": -0.51}, "agreement": "The slab's 4 methods with dispersion agree on the sign, and span 0.21 eV, or 46% of r²SCAN+rVV10's value. RPBE, without dispersion, has the opposite sign to r²SCAN+rVV10."}, {"quantity": "reaction energy before anything leaves", "definition": "The energy of the path's end less that of the reactants apart.", "eV": {"r²SCAN+rVV10": -0.73, "CCSD(T) on a cluster": -0.81, "HSE06-D3(BJ)": -0.87, "rev-vdW-DF2": -0.6, "RPBE": 0.56, "ωB97M-V": -0.79}, "agreement": "The slab's 4 methods with dispersion agree on the sign, and span 0.27 eV, or 37% of r²SCAN+rVV10's value. RPBE, without dispersion, has the opposite sign to r²SCAN+rVV10."}, {"quantity": "desorption energy of what leaves", "definition": "The energy of the products apart less that of the path's end. It includes the surface's relaxation afterwards, and no barrier to it was searched for.", "eV": {"r²SCAN+rVV10": 0.34, "CCSD(T) on a cluster": 0.35, "HSE06-D3(BJ)": 0.35, "rev-vdW-DF2": 0.3, "RPBE": -0.22, "ωB97M-V": 0.35}, "agreement": "The slab's 4 methods with dispersion agree on the sign, and span 0.05 eV, or 15% of r²SCAN+rVV10's value. RPBE, without dispersion, has the opposite sign to r²SCAN+rVV10."}], "notes": ["No rate is given, since the barrier or the vibrations that were calculated don't support one."], "states": {"about": "All of these are r²SCAN+rVV10's, unless a key names another method. An atom's number is its place in the cell, and a bonded neighbour is any atom within about 1.3 times the sum of the covalent radii, which at a saddle can be a mere contact. Energies count from the surface before the step, with any arriving gas far away. An imaginary wavenumber is from DFT's curvature along a direction that the optimiser's model gave, so its size is a lower limit. Stiff vibrations are the harmonic ones above 1300 cm⁻¹, of the atoms around the reacting bonds alone. A slab's gap and edges are those of the whole thin slab at its k-points, surface states and underside included, so they aren't the material's own. Where a molecule has no bound empty level, its LUMO is a state of its box. The dipole is the whole cell's, and is positive where its positive end is on top.", "in_order": [{"state": "the surface before the step", "is": "a minimum", "lengths_Å": {"N134–H137": 1.01}, "stiff_vibrations_per_cm": [1536, 3524, 3625], "bonded_neighbours_Å": {"N134": "H140 1.01, H137 1.01, Si86 1.73", "H137": "N134 1.01"}, "bader_charges_e": {"N134": -1.57, "H137": 0.36}, "gap_eV": {"r²SCAN+rVV10": 3.73, "HSE06-D3(BJ)": 4.21}, "band_edges_from_the_vacuum_eV": {"r²SCAN+rVV10": {"highest_filled": -4.25, "lowest_empty": -0.52}, "HSE06-D3(BJ)": {"highest_filled": -4.84, "lowest_empty": -0.63}}, "dipole_e_Å": 0.76}, {"state": "the arriving gas", "is": "a molecule of SiC₆H₁₈N₂", "lengths_Å": {"Si160–N179": 1.72}, "bonded_neighbours_Å": {"Si160": "N170 1.72, N179 1.72, C161 1.87, C165 1.87", "N179": "C178 1.45, C180 1.45, Si160 1.72"}, "bader_charges_e": {"Si160": 3.08, "N179": -1.53}, "homo_lumo_gap_eV": {"r²SCAN+rVV10": 4.71, "HSE06-D3(BJ)": 5.07}}, {"state": "the adsorbed complex", "is": "a minimum off the path, the lowest that was found with the gas whole, which may lie at another site", "energy_eV": -0.61, "lengths_Å": {"Si160–N179": 1.74, "N179–H137": 2.16, "C180–H137": 2.61}, "stiff_vibrations_per_cm": [1552, 3439, 3566], "bonded_neighbours_Å": {"H137": "N134 1.02", "Si160": "N170 1.72, N179 1.74, C165 1.87, C161 1.87", "N179": "C178 1.45, C180 1.45, Si160 1.74", "C180": "H184 1.09, H185 1.10, H186 1.10, N179 1.45"}, "bader_charges_e": {"H137": 0.4, "Si160": 3.08, "N179": -1.5, "C180": 0.38, "sum over the atoms from the gas": 0.01}, "gap_eV": {"r²SCAN+rVV10": 3.57, "HSE06-D3(BJ)": 4.03}, "dipole_e_Å": 0.82}, {"state": "the path's start", "is": "a minimum", "energy_eV": -0.49, "lengths_Å": {"H137–N179": 2.27, "Si160–N134": 3.73, "N134–H137": 1.01, "Si160–N179": 1.73}}, {"state": "saddle 1", "is": "a saddle", "energy_eV": 1.12, "lengths_Å": {"H137–N179": 1.07, "Si160–N134": 2.35, "N134–H137": 1.7, "Si160–N179": 1.91}, "angles_deg": {"N134–H137–N179": 130, "Si160–N179–H137": 91, "H137–N134–Si160": 64, "N179–Si160–N134": 72}, "imaginary_wavenumber_per_cm": 131, "stiff_vibrations_per_cm": [1532, 2683, 3461], "bonded_neighbours_Å": {"N134": "H140 1.02, Si86 1.70, Si160 2.35", "H137": "N179 1.07", "Si160": "N170 1.78, N179 1.91, N134 2.35, C161 1.86, C165 1.87", "N179": "H137 1.07, C178 1.47, C180 1.47, Si160 1.91"}, "bader_charges_e": {"N134": -1.82, "H137": 0.48, "Si160": 3.01, "N179": -1.36}, "gap_eV": {"r²SCAN+rVV10": 3.47, "HSE06-D3(BJ)": 3.93}, "dipole_e_Å": 0.9}, {"state": "intermediate 1", "is": "a minimum", "energy_eV": 1.0, "lengths_Å": {"H137–N179": 1.02, "Si160–N134": 1.96, "N134–H137": 2.23, "Si160–N179": 2.02}}, {"state": "saddle 2", "is": "a saddle", "energy_eV": 1.03, "lengths_Å": {"H137–N179": 1.02, "Si160–N134": 1.87, "N134–H137": 2.32, "Si160–N179": 2.19}, "angles_deg": {"N134–H137–N179": 95, "Si160–N179–H137": 103, "H137–N134–Si160": 77, "N179–Si160–N134": 79}, "imaginary_wavenumber_per_cm": 48, "stiff_vibrations_per_cm": [1435, 3369, 3485], "bonded_neighbours_Å": {"N134": "H140 1.02, Si86 1.73, Si160 1.87", "H137": "N179 1.02", "Si160": "N170 1.83, N134 1.87, N179 2.19, C161 1.87, C165 1.90", "N179": "H137 1.02, C178 1.46, C180 1.47, Si160 2.19"}, "bader_charges_e": {"N134": -1.97, "H137": 0.38, "Si160": 3.04, "N179": -1.14}, "gap_eV": {"r²SCAN+rVV10": 3.33, "HSE06-D3(BJ)": 3.91}, "dipole_e_Å": 0.49}, {"state": "the path's end", "is": "a minimum", "energy_eV": -0.73, "lengths_Å": {"H137–N179": 1.01, "Si160–N134": 1.72, "N134–H137": 5.94, "Si160–N179": 5.48}, "stiff_vibrations_per_cm": [1498, 3342, 3494], "bonded_neighbours_Å": {"N134": "H140 1.02, Si160 1.72, Si86 1.72", "H137": "N179 1.01", "Si160": "N134 1.72, N170 1.75, C161 1.86, C165 1.88", "N179": "H137 1.01, C178 1.45, C180 1.45"}, "bader_charges_e": {"N134": -2.04, "H137": 0.35, "Si160": 3.09, "N179": -1.04}, "gap_eV": {"r²SCAN+rVV10": 3.78, "HSE06-D3(BJ)": 4.3}, "dipole_e_Å": 0.54}, {"state": "the surface after the step", "is": "a minimum", "lengths_Å": {"Si160–N134": 1.71}, "stiff_vibrations_per_cm": [3333], "bonded_neighbours_Å": {"N134": "H140 1.02, Si160 1.71, Si86 1.72", "Si160": "N134 1.71, N170 1.75, C161 1.86, C165 1.88"}, "bader_charges_e": {"N134": -2.05, "Si160": 3.09}, "gap_eV": {"r²SCAN+rVV10": 3.77, "HSE06-D3(BJ)": 4.25}, "band_edges_from_the_vacuum_eV": {"r²SCAN+rVV10": {"highest_filled": -4.41, "lowest_empty": -0.64}, "HSE06-D3(BJ)": {"highest_filled": -5.0, "lowest_empty": -0.74}}, "dipole_e_Å": 0.63}, {"state": "the leaving gas", "is": "a molecule of C₂H₇N", "lengths_Å": {"H137–N179": 1.01}, "stiff_vibrations_per_cm": [1477, 3516], "bonded_neighbours_Å": {"H137": "N179 1.01", "N179": "H137 1.01, C180 1.45, C178 1.45"}, "bader_charges_e": {"H137": 0.34, "N179": -1.03}, "homo_lumo_gap_eV": {"r²SCAN+rVV10": 5.14, "HSE06-D3(BJ)": 5.58}}]}, "structures": {"about": "Positions in Å of the reacting groups and the atoms that hold them, with the vacuum along +z. The slab is periodic in its plane, so two bonded atoms may be printed a cell apart. The minima and saddles are r²SCAN+rVV10's.", "the path's start": "Si86 1.54 9.81 13.02; N134 2.10 8.95 14.39; H137 2.31 9.40 15.27; H140 1.87 7.98 14.49; Si160 1.73 9.14 18.09; C161 0.90 10.69 17.46; H162 1.56 11.56 17.46; H163 0.59 10.51 16.42; H164 0.01 10.94 18.03; C165 0.67 7.65 17.70; H166 -0.33 7.82 18.10; H167 1.05 6.73 18.14; H168 0.58 7.50 16.62; C169 2.64 8.27 20.52; N170 1.92 9.31 19.80; C171 1.89 10.56 20.53; H172 2.16 8.06 21.48; H173 2.65 7.35 19.94; H174 3.68 8.55 20.72; H175 1.38 10.43 21.50; H176 1.35 11.32 19.97; H177 2.90 10.94 20.74; C178 4.29 9.90 17.49; N179 3.24 8.92 17.28; C180 3.76 7.66 16.77; H181 3.89 10.83 17.89; H182 4.81 10.13 16.54; H183 5.06 9.54 18.20; H184 4.45 7.18 17.48; H185 4.30 7.81 15.83; H186 2.94 6.97 16.57", "saddle 1": "Si86 1.54 9.79 13.12; N134 2.07 8.97 14.52; H137 3.51 9.11 15.39; H140 1.91 7.98 14.34; Si160 1.86 9.01 16.87; C161 1.18 10.72 16.62; H162 1.88 11.33 16.05; H163 0.30 10.62 15.99; H164 0.89 11.24 17.54; C165 0.82 7.49 16.60; H166 0.27 7.20 17.49; H167 1.42 6.63 16.27; H168 0.12 7.68 15.78; C169 2.17 7.70 19.38; N170 2.07 8.94 18.63; C171 2.32 10.06 19.50; H172 1.41 7.65 20.17; H173 2.03 6.83 18.73; H174 3.15 7.59 19.87; H175 1.54 10.16 20.27; H176 2.37 11.00 18.95; H177 3.28 9.96 20.05; C178 4.56 9.91 17.11; N179 3.72 8.92 16.42; C180 4.29 7.57 16.53; H181 4.10 10.89 17.05; H182 5.55 9.94 16.65; H183 4.66 9.63 18.16; H184 4.23 7.22 17.56; H185 5.33 7.58 16.20; H186 3.74 6.89 15.87", "saddle 2": "Si86 1.52 9.79 13.13; N134 2.00 8.89 14.52; H137 4.03 9.65 15.33; H140 1.80 7.92 14.26; Si160 1.73 8.99 16.37; C161 1.05 10.71 16.60; H162 1.79 11.50 16.46; H163 0.27 10.86 15.84; H164 0.59 10.85 17.58; C165 0.33 7.71 16.31; H166 -0.32 7.81 17.19; H167 0.72 6.69 16.34; H168 -0.27 7.78 15.41; C169 2.02 7.21 18.64; N170 2.17 8.53 18.08; C171 2.20 9.50 19.15; H172 1.05 7.05 19.14; H173 2.11 6.43 17.87; H174 2.80 7.01 19.39; H175 1.25 9.54 19.71; H176 2.40 10.50 18.78; H177 2.99 9.26 19.89; C178 4.64 10.07 17.22; N179 3.90 9.26 16.26; C180 4.42 7.88 16.26; H181 4.23 11.08 17.26; H182 5.70 10.13 16.96; H183 4.55 9.62 18.21; H184 4.20 7.45 17.23; H185 5.49 7.85 16.06; H186 3.91 7.30 15.48", "the path's end": "Si86 1.52 9.81 13.04; N134 1.94 8.89 14.44; H137 6.62 12.22 15.96; H140 1.75 7.91 14.22; Si160 2.18 9.16 16.12; C161 1.60 10.82 16.73; H162 2.16 11.65 16.30; H163 0.54 10.94 16.49; H164 1.69 10.87 17.82; C165 1.20 7.82 17.00; H166 1.38 7.82 18.07; H167 1.47 6.83 16.62; H168 0.12 7.94 16.84; C169 4.39 7.65 16.39; N170 3.87 9.01 16.52; C171 4.40 9.66 17.70; H172 4.09 7.00 17.23; H173 4.04 7.20 15.46; H174 5.48 7.66 16.34; H175 4.10 9.16 18.64; H176 4.11 10.70 17.74; H177 5.50 9.64 17.67; C178 6.38 13.91 17.03; N179 6.47 12.47 16.93; C180 7.54 11.93 17.74; H181 5.63 14.30 16.34; H182 7.34 14.43 16.82; H183 6.09 14.19 18.05; H184 7.32 12.07 18.79; H185 8.52 12.40 17.54; H186 7.64 10.86 17.55"}, "run_times": ["search for the step's paths with the learned potential PET-MAD and D3(BJ) (186 atoms): 6,159 s on 16 vCPUs (Intel Xeon).", "first guesses at the step's saddles with the learned potential PET-MAD and D3(BJ) (186 atoms): 639 s on 16 vCPUs (AMD EPYC).", "searches for saddles and their ends with a learned potential, and not DFT, 3 runs (186 atoms): 50 to 456 s each on one shared H100.", "turning groups about their bonds, with no energies: 4 s on 4 vCPUs (AMD EPYC).", "relaxations with a learned potential, and not DFT, 2 runs (176 to 186 atoms): 46 to 54 s each on one shared H100.", "checks of the proposed structures with the learned potential PET-MAD and D3(BJ), 2 runs (186 atoms): 103 to 281 s each on 8 vCPUs (AMD EPYC, Intel Xeon).", "r²SCAN+rVV10 relaxation in our DFT code, with the learned potential PET-MAD choosing the steps, 10 runs (159 to 186 atoms): 34 to 128 s each on 16 vCPUs (AMD EPYC).", "r²SCAN+rVV10 single point in our DFT code, with a search for lower electronic states, 15 runs (159 to 186 atoms): 48 to 89 s each on 16 vCPUs (AMD EPYC).", "r²SCAN+rVV10 relaxation of a molecule in our DFT code, with the learned potential PET-MAD choosing the steps, 3 runs (10 to 27 atoms): 21 to 37 s each on 8 vCPUs (AMD EPYC).", "r²SCAN+rVV10 single point of a molecule in our DFT code, with a search for lower electronic states, 3 runs (10 to 27 atoms): 21 to 38 s each on 8 vCPUs (AMD EPYC).", "r²SCAN+rVV10 search for saddles and their ends in our DFT code, with the learned potential PET-MAD choosing the steps, 2 runs (186 atoms): 1,200 to 1,528 s each on 16 vCPUs (AMD EPYC).", "search for the lowest product with the learned potential PET-MAD and D3(BJ) (186 atoms): 1,040 s on 16 vCPUs (AMD EPYC).", "rev-vdW-DF2 single point in our DFT code, with a search for lower electronic states, 2 runs (159 to 176 atoms): 31 to 57 s each on 16 vCPUs (AMD EPYC).", "RPBE single point in our DFT code, with a search for lower electronic states, 2 runs (159 to 176 atoms): 21 to 44 s each on 16 vCPUs (AMD EPYC).", "HSE06-D3(BJ) single point in our DFT code, with a search for lower electronic states, 2 runs (159 to 176 atoms): 16 to 18 s each on one H200.", "ωB97M-V single point in our DFT code, with a search for lower electronic states (176 atoms): 30 s on one H100.", "rev-vdW-DF2 single point of a molecule in our DFT code, with a search for lower electronic states, 2 runs (10 to 27 atoms): 18 to 33 s each on 8 vCPUs (AMD EPYC).", "RPBE single point of a molecule in our DFT code, with a search for lower electronic states, 2 runs (10 to 27 atoms): 9 to 23 s each on 8 vCPUs (AMD EPYC).", "HSE06-D3(BJ) single point of a molecule in our DFT code, with a search for lower electronic states (27 atoms): 14 s on one H200.", "ωB97M-V single point of a molecule in our DFT code, with a search for lower electronic states (27 atoms): 18 s on one H100.", "HSE06-D3(BJ) single point of a molecule in our DFT code, with a search for lower electronic states (10 atoms): 25 s on 8 vCPUs (AMD EPYC).", "ωB97M-V single point of a molecule in our DFT code, with a search for lower electronic states (10 atoms): 62 s on 8 vCPUs (AMD EPYC).", "ωB97M-V single point in our DFT code, with a search for lower electronic states (159 atoms): 23 s on one H200.", "rev-vdW-DF2 single points on 5 structures in our DFT code, with a search for lower electronic states (186 atoms): 262 s on 16 vCPUs (AMD EPYC).", "RPBE single points on 5 structures in our DFT code, with a search for lower electronic states (186 atoms): 233 s on 16 vCPUs (AMD EPYC).", "HSE06-D3(BJ) single points on 5 structures in our DFT code, with a search for lower electronic states (186 atoms): 63 s on one H200.", "ωB97M-V single points on 5 structures in our DFT code, with a search for lower electronic states (186 atoms): 133 s on one H200.", "r²SCAN+rVV10 force constants by finite differences in our DFT code, 6 runs (159 to 186 atoms): 237 to 664 s each on 16 vCPUs (AMD EPYC).", "r²SCAN+rVV10 force constants by finite differences in our DFT code, 2 runs (10 to 27 atoms): 78 to 419 s each on 8 vCPUs (AMD EPYC).", "single points of a molecule or a capped cluster in HSE06-D3(BJ), ωB97M-V, r²SCAN+rVV10, in a triple-zeta basis, in our DFT code, 8 runs (7 to 34 atoms): 5 to 42 s each on 8 vCPUs (AMD EPYC).", "CCSD(T) of a molecule or a capped cluster in a triple-zeta basis, with MP2 in a quadruple-zeta one, in our DFT code, 2 runs (7 to 10 atoms): 8 to 17 s each on 8 vCPUs (AMD EPYC).", "CCSD(T) of a molecule or a capped cluster in a triple-zeta basis, with MP2 in a quadruple-zeta one, in our DFT code, 2 runs (24 to 27 atoms): 155 to 232 s each on 16 vCPUs (AMD EPYC).", "CCSD(T) of a molecule or a capped cluster in a triple-zeta basis, with MP2 in a quadruple-zeta one, in our DFT code, 4 runs (34 atoms): 218 to 343 s each on 32 vCPUs (AMD EPYC, Intel Xeon)."]}